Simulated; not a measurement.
{"formula": "AgCoPdO4", "space_group": "Imma", "property": "relaxed structure and formation energy", "method": {"name": "r²SCAN+U (U = 2.3 eV on Co)", "program": "dft", "known_error": "On oxides and halides with a U in our tests, it missed measured formation enthalpies by 0.03 eV per atom and volumes by 1% on average. Its competing phases and elements may have used any of our builds. Put on one zero, their energies agreed within 0.13 meV per atom in nine of ten, but about one magnetic run in fifty ended in another state."}, "notes": ["A learned potential took the relaxation's first steps, and DFT finished it. No distortion of lower symmetry was looked for, except any that an order of spins or orbitals brings, so the crystal may be unstable against one.", "The hull is built from a list of measured and predicted phases of these elements, in the same method. Most of those were relaxed by a learned potential and then loosely by DFT, which in a few left the potential's cell as it was.", "The energies of the metals with a U, and of O₂, F₂ and Cl₂, each have a shift that is fitted to measured formation enthalpies.", "A label such as O1 counts that element's sites, in the structure's order.", "The formation energy is relative to fcc Ag, Co's fitted energy, fcc Pd (ferromagnetic in r²SCAN, unlike the real metal; the moments lower that metal by about 10 meV per Pd atom) and O₂'s fitted energy.", "Our list of phases has no other structure of this formula, so none was compared.", "r²SCAN+U puts Cu's and Ag's filled d levels too high, so such a compound's gap is typically 0.8 to 1.5 eV too narrow, and can close."], "caution": "Some of these results are doubtful; see the notes after them.", "structure": {"cell": {"a": 5.812, "b": 6.328, "c": 8.557}, "sites": [["Ag", "4e", 0, 0.25, 0.6513], ["Co", "4c", 0.25, 0.25, 0.25], ["Pd", "4a", 0, 0, 0], ["O", "8h", 0, 0.0536, 0.2347], ["O", "8i", 0.2202, 0.25, 0.0252]], "relaxed_in": "r²SCAN+U (U = 2.3 eV on Co)", "before_relaxation": {"source": "a calculated one from the Alexandria database", "space_group": "Imma", "cell": {"a": 5.896, "b": 6.418, "c": 8.658}, "sites": [["Ag", "4e", 0, 0.25, 0.6513], ["Co", "4c", 0.25, 0.25, 0.25], ["Pd", "4a", 0, 0, 0], ["O", "8h", 0, 0.0548, 0.2357], ["O", "8i", 0.2207, 0.25, 0.0257]]}}, "values": {"formation_energy_eV_per_atom": -0.74, "energy_above_hull_meV_per_atom": 37, "band_gap_eV": 0.69, "gap_is_direct": false, "least_direct_gap_eV": 0.9, "density_g_per_cm3": 7.12, "volume_Å3_per_atom": 11.24, "magnetic_order": "none", "list_of_orders": [{"order": "no moments", "energy_meV_per_magnetic_atom": 0}, {"order": "parallel spins (2.0 μB on Co)", "energy_meV_per_magnetic_atom": 724}], "dimensions_of_bonding": 3, "is_polar": false, "nearest_neighbours_Å": {"Co–O": 1.92, "Pd–O": 2.04, "Ag–O": 2.15}, "neighbours": {"Ag": "4 O (2 at 2.15 and 2 at 2.22 Å) [AgO₄ tetrahedron, angles 94 to 126°]", "Co": "6 O (4 at 1.92 and 2 at 1.93 Å) [CoO₆ octahedron, angles 81 to 99°]", "Pd": "6 O (2 at 2.04 and 4 at 2.05 Å) [PdO₆ octahedron, angles 77 to 103°]", "O1": "2 Co at 1.92 Å, 1 Pd at 2.04 Å and 1 Ag at 2.15 Å", "O2": "1 Co at 1.93 Å, 2 Pd at 2.05 Å and 1 Ag at 2.22 Å"}, "shortest_distances_of_other_pairs_Å": {"Co–Co": 2.91, "Co–Pd": 3.03, "Pd–Pd": 3.16, "Ag–Ag": 3.36, "Ag–Pd": 3.38, "Ag–Co": 3.58}, "lowest_mixture_of_other_formulas": [{"formula": "AgPd3O6", "space_group": "Cmmm", "share_of_atoms": 0.476, "formation_energy_eV_per_atom": -0.578, "structure_is_from": "OQMD"}, {"formula": "AgCoO2", "space_group": "P6_3/mmc", "share_of_atoms": 0.381, "formation_energy_eV_per_atom": -0.935, "structure_is_from": "the Materials Project"}, {"formula": "Co3O4", "space_group": "Fd-3m", "share_of_atoms": 0.111, "formation_energy_eV_per_atom": -1.309, "structure_is_from": "the Materials Project"}, {"formula": "O2", "share_of_atoms": 0.032}], "energy_above_that_mixture_meV_per_atom": 37}, "notes_on_the_results": {"notes": ["With a gap as narrow as this crystal's, r²SCAN+U can put the wrong valley lowest, as it does in Ge.", "Through its 4 O, Ag shares corners with 6 Co and 6 Pd. Through its 6 O, Co shares edges with 2 Co and 4 Pd, and corners with 6 Ag. Through its 6 O, Pd shares edges with 4 Co and 2 Pd, and corners with 6 Ag.", "This is the lowest state found from eight collinear starts. The list's distances and energies, per Co, are from rougher runs with fewer k-points, on the structure relaxed from parallel spins. With the two compared states relaxed and with the full k-points, this state lies 313 meV per Co below parallel spins. In the list, the state at +724 is a metal.", "Occupations of the d shells' natural orbitals, out of 1 for each spin, with U = 2.3 eV on Co: Co, 0.99 × 2, 0.98, 0.34, 0.33 in both spins.", "A run that starts from free atoms' orbitals, with high parallel spins, ends instead in a metal with moments of 3.0 μB. That lies 130 meV per atom above the lowest state that a search of the orbitals finds, with both on a starting guess that a learned potential had relaxed and DFT hadn't.", "The band gap is indirect, from a point near k = (0, 0.33, 0) to the zone-boundary point k = (0, 0, 1). The least direct gap lies at a point near k = (0.37, 0.33, 0). Here k is in the reciprocal axes of the conventional cell."]}, "run_times": {"relaxation_and_ground_state": ["The learned potential PET-OMat, first guess at the structure, which DFT may not use (14 atoms): 9 s on 4 vCPUs (AMD EPYC).", "r²SCAN+U single point, 19 runs (14 atoms): from 7 s (72 k-points, light settings) to 32 s (4×4×4 k-mesh, spin-polarised) on 4 vCPUs (AMD EPYC), summing to 5.9 min.", "r²SCAN+U single point, 4 runs (spin-polarised): from 14 s (14 atoms, 5×5×5 k-mesh, light settings) to 29 s (14 atoms, 576 k-points) on 16 vCPUs (AMD EPYC), summing to 82 s.", "r²SCAN+U search for the lowest filling of the orbitals, 2 runs (14 atoms, 16 k-points, spin-polarised, light settings): 1.8 to 7.2 min each on 4 vCPUs (AMD EPYC).", "r²SCAN+U relaxation, 3 runs (14 atoms): from 11 s (5×5×5 k-mesh, 6 steps) to 36 s (288 k-points, spin-polarised, 7 steps) on 16 vCPUs (AMD EPYC), summing to 67 s.", "r²SCAN+U single point with band energies, 2 runs (14 atoms, 288 k-points): 8 s (bands at 54 k-points) and 11 s (bands at 154 k-points) on 16 vCPUs (AMD EPYC).", "r²SCAN+U single point with band energies (14 atoms, 288 k-points, bands at 11 k-points): 16 s on 4 vCPUs (AMD EPYC).", "Together these used 1.8 vCPU-hours."]}}